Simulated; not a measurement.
{"material": "amorphous Fe₆₄Ni₁₈B₁₀P₈", "nominal_atomic_percent": {"B": 10.0, "Fe": 64.0, "Ni": 18.0, "P": 8.0}, "how_its_cells_were_made": "The learned potential PET-OMat-S 1.0 cooled 4 melts of about 100 atoms (starting temperature 2500 to 2700 K) at 68 to 74 K/ps, with its pressure corrected to DFT's, to 45% of their starting temperature, and then to 300 K in a few ps. VASP, in r²SCAN at one k-point, with collinear spin from a ferromagnetic start, then relaxed each glass's atoms and volume at 0 K. So fast a quench leaves more disorder than a real glass has, and the composition may really crystallise or unmix.", "cell": "Number 2 of 4. One cell's values scatter about the glass's.", "atoms_in_the_cell": {"B": 10, "Fe": 64, "Ni": 18, "P": 8}, "structure": {"method": "A learned potential's quench, relaxed in r²SCAN by VASP.", "cubic_cell_side_angstrom": 10.331, "positions_angstrom": {"B": [[9.88, 7.57, 9.51], [0.19, 9.07, 4.81], [1.32, 3.18, 7.53], [0.1, 4.7, 7.6], [9.33, 9.96, 6.76], [9.22, 3.95, 4.21], [8.76, 4.01, 7.35], [5.28, 0.17, 6.63], [7.82, 5.26, 1.74], [5.16, 3.36, 1.38]], "Fe": [[8.82, 5.92, 8.37], [3.52, 9.76, 9.91], [6.9, 0.26, 0.64], [0.41, 2.67, 3.23], [8.14, 0.22, 8.59], [10.17, 3.11, 5.92], [4.19, 5.62, 9.19], [4.34, 5.3, 2.38], [1.31, 7.17, 5.37], [8.39, 1.51, 6.4], [0.23, 9.98, 2.72], [6.43, 6.78, 2.29], [3.54, 9.37, 7.06], [7.4, 3.88, 5.61], [8.21, 5.74, 3.78], [3.98, 1.31, 5.42], [8.93, 9.31, 0.27], [6.08, 5.16, 0.46], [10.03, 5.48, 2.03], [6.38, 1.13, 4.88], [7.2, 9.63, 6.43], [7.95, 2.53, 8.69], [9.49, 5.54, 5.9], [0.65, 6.83, 7.72], [7.13, 7.92, 4.57], [8.61, 9.86, 4.5], [5.69, 5.93, 4.54], [10.31, 1.22, 7.91], [0.27, 0.84, 5.14], [9.99, 7.46, 3.69], [8.11, 8.16, 8.34], [6.44, 8.27, 0.3], [5.52, 7.81, 6.75], [2.05, 1.37, 6.7], [4.95, 3.36, 9.16], [1.98, 7.73, 9.6], [6.46, 4.14, 2.92], [3.1, 6.58, 7.21], [5.84, 9.56, 8.47], [2.25, 3.14, 4.86], [4.95, 3.54, 4.86], [1.22, 9.29, 6.59], [0.67, 5.1, 4.2], [8.5, 1.98, 4.04], [6.28, 6.73, 8.8], [4.11, 1.12, 8.16], [8.36, 6.79, 0.37], [5.15, 5.08, 6.83], [10.1, 3.32, 8.98], [2.07, 6.9, 2.84], [2.53, 9.24, 1.81], [3.46, 3.42, 7.08], [9.41, 1.71, 0.6], [0.28, 5.75, 9.97], [4.17, 7.24, 0.77], [0.81, 3.56, 0.79], [0.87, 10.3, 0.24], [5.91, 2.35, 6.96], [0.42, 7.84, 1.23], [2.21, 9.32, 4.33], [2.03, 4.66, 8.85], [4.23, 0.4, 3.14], [4.4, 7.91, 3.11], [2.16, 1.59, 1.44]], "Ni": [[2.14, 2.14, 9.29], [3.26, 5.5, 4.67], [2.14, 4.36, 2.62], [9.28, 8.01, 6.12], [7.31, 6.33, 6.41], [6.4, 9.58, 2.96], [8.69, 3.48, 2.21], [6.94, 4.51, 8.18], [8.49, 4.39, 0.02], [6.86, 2.77, 0.52], [4.6, 1.49, 0.64], [6.28, 1.75, 2.61], [10.29, 9.17, 8.49], [1.61, 4.92, 6.37], [3.95, 2.75, 2.85], [8.37, 8.28, 2.34], [3.37, 3.74, 0.57], [5.03, 9.36, 4.98]], "P": [[1.91, 10.33, 8.53], [2.3, 5.71, 0.74], [4.86, 9.56, 1.36], [2.15, 1.16, 3.71], [3.62, 7.64, 5.24], [8.32, 0.33, 2.34], [4.26, 7.89, 8.79], [6.1, 1.36, 9.22]]}}, "density": {"method": "The volume that VASP's r²SCAN gave after the learned potential's quench.", "known_error": "Against 31 measured amorphous metals it was 3% high on average, and its root-mean-square error in a change was 9%.", "g_per_cm3": 7.51}}